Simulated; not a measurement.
{"formula": "HfTi2IrAu2Al3", "space_group": "Amm2", "property": "Mössbauer parameters", "of": {"nucleus": "197Au"}, "method": {"name": "r²SCAN", "program": "dft", "known_error": "Those of linear gold(I) were 11 to 38% too small, and those of square-planar gold(III) up to 1.9 mm/s off, most of all where the measured one is near zero."}, "notes": ["Spin–orbit coupling is left out, which can move the gradients at and beside Hf, Ir and Au. In our tests it moved some heavy elements' by next to nothing, and Bi's in Bi₂Se₃ by over half.", "Where the asymmetry is near 1, the signs and Vzz's axis say little.", "The line was fitted to shifts from −1.47 to +2.45 mm/s, so one outside that range may be further off."], "structure": {"cell": {"a": 4.038, "b": 11.472, "c": 6.562}, "sites": [["Hf", "2a", 0, 0, 0], ["Ti", "4d", 0, 0.2023, 0.389], ["Ir", "2a", 0, 0, 0.5816], ["Au", "4e", 0.5, 0.1698, 0.0908], ["Al", "2b", 0.5, 0, 0.3451], ["Al", "4e", 0.5, 0.1217, 0.7097]], "relaxed_in": "r²SCAN", "starting_structure": "a calculated one from the Open Quantum Materials Database"}, "values": {"sites": {"Au": {"isomer_shift_mm_per_s": null, "quadrupole_splitting_mm_per_s": -1.09, "Vzz_1e21_V_per_m2": -9.26, "asymmetry": 0.84, "Vzz_axis": "along a"}}}, "ground_state": {"method": "r²SCAN", "program": "dft", "energy_above_hull_meV_per_atom": 20, "magnetic_order": "none"}, "notes_on_the_results": {"notes": ["The parameters are for atoms at rest. Velocities are for the γ ray of 77.3 keV. The splitting has the sign of eQVzz, for the ground level's tabulated quadrupole moment Q of +547 mb (Stone, IAEA, INDC(NDS)-0833, 2021).", "At Au the isomer shift comes out as +6.16 mm/s.", "By Löwdin's projections in the DFT code, Au's d orbitals hold 9.47 electrons, and dxy + dx²−y² − (dxz + dyz)/2 − dz² is −0.01, with z along the axis of Vzz. These counts move charge from anions to cations, so they compare only between sites with like neighbours, and to about 0.03 electron. A positive imbalance makes Vzz more positive, but uneven p orbitals, which aren't counted, often outweigh it.", "The isomer shift is against a source in Pt, from the density at the nucleus by a straight line that is fitted to the measured shifts of 12 sites. It misses those by nearly a fifth of their range, so the shift isn't given as a value."]}, "run_times": {"this_property": ["r²SCAN single point with electric field gradients (9 atoms, 2,560 k-points): 4.2 min on 4 vCPUs (Intel Xeon).", "r²SCAN single point with electric field gradients on a coarser k-mesh as a check (9 atoms, 1,200 k-points): 76 s on 4 vCPUs (Intel Xeon).", "r²SCAN single point (9 atoms, 648 k-points): 48 s on 4 vCPUs (AMD EPYC).", "Together these used 25 vCPU-minutes."]}}